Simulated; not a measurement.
{"formula": "NbV3Ru6", "space_group": "P2_1/m", "property": "plasma frequency and Fermi velocity", "method": {"name": "r²SCAN", "program": "The DFT code and BoltzTraP2 26.3.1", "known_error": "In our tests on 28 metals, its plasma frequencies missed the measured ones by 13% in the median and were mostly too high, most of all in the magnets Fe and FeSn, at 1.7 and 2.6 times the measured."}, "notes": ["BoltzTraP2 interpolated the bands from 4175 irreducible k-points. The sums over the Fermi surface are at 300 K, without spin–orbit coupling. The plasma frequency is Drude's, unscreened. All electrons are taken to have one mean free path λ, which isn't calculated. Correlations that make electrons heavier are left out."], "structure": {"cell": {"a": 7.781, "b": 4.083, "c": 8.863, "beta": 97.74}, "sites": [["Nb", "2e", 0.0525, 0.25, 0.3858], ["V", "2e", 0.2432, 0.25, 0.0454], ["V", "2e", 0.4422, 0.25, 0.6048], ["V", "2e", 0.6502, 0.25, 0.1776], ["Ru", "2e", 0.19, 0.25, 0.7393], ["Ru", "2e", 0.3832, 0.25, 0.3174], ["Ru", "2e", 0.5446, 0.25, 0.8969], ["Ru", "2e", 0.73, 0.25, 0.4816], ["Ru", "2e", 0.8555, 0.25, 0.7769], ["Ru", "2e", 0.9244, 0.25, 0.0782]], "relaxed_in": "r²SCAN", "starting_structure": "a calculated one from the Alexandria database"}, "values": {"plasma_frequency_eV": 2.63, "rms_fermi_velocity_1e5_m_per_s": 2.6, "resistivity_times_mean_free_path_1e-16_ohm_m2": 22.8, "lowest_plasma_frequency_eV": 2.15, "highest_plasma_frequency_eV": 3.14, "resistivity_times_mean_free_path_along_best_axis_1e-16_ohm_m2": 16.7, "resistivity_times_mean_free_path_along_worst_axis_1e-16_ohm_m2": 32.6}, "ground_state": {"method": "r²SCAN", "program": "dft", "energy_above_hull_meV_per_atom": 32, "magnetic_order": "none"}, "notes_on_the_results": {"notes": ["The plasma frequency is 3.14 eV along b, 2.49 at 3° from the normal to the ab plane and 2.15 at 3° from a, with a root mean square of 2.63. On their own k-mesh, these sums have 0.54 states per eV and atom at the Fermi level.", "The resistivity times λ is 16.7 × 10⁻¹⁶ Ω m² along b, 24.3 normal to the ab plane and 32.6 along a, with a harmonic mean of 22.8."]}, "run_times": {"this_property": ["r²SCAN single point with band energies, 17 runs (20 atoms, 150 k-points): from 31 s (bands at 84 k-points) to 2.4 min (bands at 320 k-points) on 16 vCPUs, summing to 18 min.", "BoltzTraP2, band interpolation and Boltzmann transport, 4 runs (20 atoms, 15 bands): from 3 s (84 irreducible k-points) to 11 s (1,530 irreducible k-points) on 4 vCPUs (Intel Xeon), summing to 21 s.", "BoltzTraP2, band interpolation and Boltzmann transport (20 atoms, 15 bands, 4,175 irreducible k-points): 69 s on 32 vCPUs (Intel Xeon).", "Together these used 5.5 vCPU-hours."]}}